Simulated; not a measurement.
{"material": "amorphous SiO₂/largely crystalline HfO₂ with an oxide layer of 50% Ac and 50% Ge", "family": "dipole layers between amorphous silica and largely crystalline hafnia", "design": {"dopant": "Ge", "codopant": "Ac", "share": 50}, "added_cations_1e14_per_cm2": {"Ac": 3.63, "Ge": 3.63}, "method": "Learned potentials made this structure. NEP89 quenched the two films, and PET-MAD relaxed them, and then, with every mass set to 25 u, melted the middle of the stack at 5000 K, held it at 3200 K for 4.5 ps, cooled it to 1400 K in 9 ps and then to 100 K, and relaxed it. r²SCAN at 500 eV (PAW, Γ point, dipole correction) then relaxed it for up to 12 steps, towards 0.12 eV/Å. Atoms tagged 0 stayed where the potentials put them, and those tagged 2 moved as one body. The undoped stacks' and crystalline oxides' values were calculated beforehand in the DFT code, with the same PAW files. A threshold shift is the vacuum step of a blank, which is the same stack with a layer of HfO₂, less this stack's.", "check_against_measurements": "This method missed its check: for six elements, differences between mean shifts were 0.32 V off, where 0.25 was allowed and predicting no change gives 0.44. That supports a large change's direction, and not its size. The other quantities are unchecked. No measured shift was compared for Ac. No measured shift was compared for Ge.", "limits": "There is no silicon channel, gate metal or fixed charge, and the layer was put at the interface by hand. The potentials have no explicit long-range electrostatics. PET-MAD's energies favour large dipoles more than r²SCAN's do, so it probably exaggerates differences between layers. The slab's free faces can set its gap. The melt's height is fixed by an assumed volume for each oxide, which the added thickness mostly repeats.", "note": "This is one small glass. Its step scatters from glass to glass by 0.6 to 1.2 V, depending on the layer, so only the mean of many is a prediction. A state's shares are as the DFT code divides it among the atoms, and another division would give other shares.", "zero_of_the_shifts": "The blank only adds HfO₂ to HfO₂, which should shift nothing, yet its vacuum step lies 0.26 ± 0.05 V from that of the stack with no layer, for an unknown cause. So the zero of these shifts is unsure by about that much, and those from the blank were mostly more negative than the measured ones.", "threshold_shift_of_all_cells_V": {"mean": -0.442, "standard_error": 0.082, "cells": 124, "mean_from_the_stack_with_no_layer": -0.177}, "r2SCAN": {"vacuum_step_hafnia_less_silica_eV": -0.656, "slab_gap_eV": 3.493, "highest_filled_state_shares": {"O": 0.95, "Si": 0.04, "Hf": 0.0, "Ac": 0.01, "Ge": 0.0}, "lowest_empty_state_shares": {"O": 0.43, "Si": 0.0, "Hf": 0.57, "Ac": 0.0, "Ge": 0.0}, "threshold_shift_V": -0.971, "largest_force_left_eV_per_angstrom": 0.206, "dopants": {"Ac": {"effective_coordination_number": 5.54, "oxygen_bond_angstrom": 2.535, "share_of_its_oxygens_on_Si": 0.38, "share_of_its_oxygens_on_Hf": 0.46}, "Ge": {"effective_coordination_number": 3.95, "oxygen_bond_angstrom": 1.759, "share_of_its_oxygens_on_Si": 0.2, "share_of_its_oxygens_on_Hf": 0.53}}, "Si_O_Si_bridges": 44, "oxygens_on_one_Si": 8, "O_O_bonds": 0}, "structure_from_the_learned_potentials": {"cell_angstrom": [10.5, 10.5, 30.0], "elements": "O O O Si O Si Si Si O O O O O O Si O Si Si O O O O O O Si O Si O O Si Si Si O Si O O O Si Si O O O O O O O O Si O O O Si O Si O O O O O O Si O Si O Si O Si O Si O Si O O O O O O O Hf O O O O O O Hf Hf Hf O Hf O Hf O O Hf O O O O O O O O O O Hf O O Hf O O O O Hf O Hf Hf O O O O Hf O Hf O O Hf O O O Hf Hf O O Hf Hf Hf Hf O Hf Hf O O Hf Ac O O O Ge O O Ge Ge O O O O O Ac O Ac O Ac Ge O O", "tags": "1010001111111110011110001100010101011111001110111010111000000010011100001121121121221222111112221212112112221122111122222121122111112122222122211111111111111111111111", "positions_angstrom": [[5.786, 7.938, 11.779], [4.009, 0.845, 6.023], [0.909, 1.042, 13.39], [4.506, 9.771, 6.138], [3.148, 3.468, 6.49], [2.521, 4.906, 7.086], [3.424, 4.951, 10.069], [8.282, 3.063, 9.234], [2.725, 9.945, 14.314], [9.413, 5.702, 14.78], [9.248, 2.56, 13.275], [10.188, 9.211, 13.171], [2.129, 5.282, 11.036], [8.641, 7.213, 12.702], [5.003, 1.45, 12.537], [4.399, 2.02, 8.383], [7.486, 9.611, 6.329], [5.209, 2.595, 9.664], [5.714, 2.093, 13.771], [3.388, 1.583, 12.706], [7.737, 9.659, 12.257], [7.993, 0.663, 6.188], [10.472, 0.589, 6.572], [8.596, 8.468, 5.915], [6.3, 9.507, 11.6], [0.706, 6.469, 13.082], [9.773, 7.464, 6.471], [3.448, 8.718, 5.426], [9.188, 4.302, 8.6], [2.35, 0.387, 13.052], [3.411, 1.947, 7.085], [9.638, 6.051, 13.209], [0.634, 7.739, 5.581], [0.182, 2.361, 13.943], [2.069, 1.305, 7.743], [5.257, 10.282, 12.588], [2.789, 7.622, 12.295], [9.067, 8.698, 12.181], [2.119, 6.136, 12.432], [6.633, 3.175, 9.077], [2.666, 6.396, 6.378], [0.243, 10.16, 8.968], [9.299, 8.608, 10.552], [4.047, 3.52, 10.332], [3.096, 5.558, 13.63], [9.349, 5.873, 6.398], [6.095, 9.848, 10.049], [2.406, 8.631, 11.054], [1.23, 8.015, 10.161], [8.902, 1.745, 8.466], [5.544, 1.736, 11.016], [9.834, 4.478, 7.111], [4.524, 5.897, 10.793], [8.51, 3.644, 12.273], [8.478, 2.93, 10.822], [1.863, 9.152, 7.267], [10.144, 7.732, 8.047], [6.03, 9.548, 5.556], [9.42, 3.087, 6.306], [0.948, 4.583, 7.26], [9.185, 1.55, 6.866], [3.348, 5.159, 8.444], [4.921, 7.387, 10.5], [7.209, 9.273, 7.892], [2.166, 7.961, 6.152], [7.215, 4.207, 12.992], [10.418, 8.619, 9.393], [9.577, 4.85, 12.14], [1.078, 0.036, 7.628], [4.611, 9.432, 7.735], [5.838, 8.989, 8.69], [5.655, 7.423, 9.078], [1.25, 3.191, 18.576], [8.336, 9.745, 15.895], [1.6, 4.23, 24.521], [2.096, 9.403, 18.23], [6.303, 5.356, 17.293], [4.039, 0.721, 24.571], [10.175, 5.731, 16.635], [6.505, 7.267, 15.374], [1.635, 2.483, 22.565], [3.65, 8.196, 16.547], [1.599, 0.73, 24.518], [6.852, 7.724, 24.522], [8.128, 8.996, 20.189], [5.477, 4.224, 23.048], [0.228, 4.227, 23.046], [8.145, 5.973, 24.146], [4.568, 3.081, 18.55], [9.022, 0.293, 19.479], [0.409, 6.24, 18.677], [1.659, 5.665, 20.286], [8.707, 6.992, 17.454], [4.042, 4.223, 24.572], [5.476, 0.722, 23.049], [9.29, 0.726, 24.574], [4.628, 10.09, 18.884], [1.637, 9.475, 22.564], [5.424, 7.809, 20.922], [9.292, 4.225, 24.571], [0.23, 0.659, 20.79], [0.219, 7.593, 20.925], [9.608, 2.478, 22.756], [5.5, 10.324, 16.085], [8.535, 2.28, 19.955], [8.143, 9.473, 24.147], [9.613, 9.478, 22.758], [4.36, 2.473, 22.758], [6.102, 9.424, 20.037], [2.854, 1.488, 16.937], [6.887, 5.976, 22.562], [9.611, 5.975, 22.752], [1.521, 4.747, 16.222], [4.432, 2.348, 20.371], [2.877, 3.984, 20.639], [3.729, 10.254, 17.244], [8.142, 2.475, 24.149], [4.362, 9.472, 22.756], [6.888, 9.469, 22.565], [6.851, 4.227, 24.518], [1.601, 7.724, 24.515], [2.898, 3.385, 17.498], [1.638, 5.972, 22.559], [9.164, 7.337, 19.541], [6.34, 7.865, 18.399], [4.362, 5.973, 22.755], [0.226, 0.728, 23.048], [8.162, 5.596, 19.998], [5.623, 0.803, 20.934], [0.152, 4.257, 20.94], [2.251, 7.398, 17.731], [1.257, 2.498, 20.393], [9.293, 7.723, 24.568], [7.248, 0.146, 18.428], [0.229, 7.724, 23.043], [5.48, 7.722, 23.049], [2.893, 5.972, 24.144], [2.892, 2.474, 24.147], [4.042, 7.722, 24.572], [8.013, 3.822, 20.931], [2.893, 9.471, 24.146], [6.885, 2.473, 22.566], [6.849, 0.724, 24.518], [1.405, 9.286, 20.199], [4.731, 8.401, 14.387], [9.23, 4.008, 17.102], [2.795, 1.22, 20.257], [2.178, 10.086, 11.641], [9.292, 2.325, 16.829], [10.416, 1.955, 15.497], [1.238, 3.573, 13.751], [6.951, 6.965, 17.008], [7.126, 0.182, 16.659], [9.85, 1.014, 17.808], [3.812, 3.782, 15.572], [3.756, 8.486, 10.195], [2.998, 5.577, 18.421], [0.836, 7.447, 16.311], [6.321, 3.866, 15.11], [10.278, 9.174, 19.034], [0.118, 9.644, 15.418], [5.934, 3.931, 20.857], [5.277, 5.876, 19.487], [2.411, 4.39, 14.748], [2.525, 7.551, 19.933], [7.597, 1.932, 16.325]]}, "structure_after_r2SCAN": {"cell_angstrom": [10.5, 10.5, 30.0], "elements": "O O O Si O Si Si Si O O O O O O Si O Si Si O O O O O O Si O Si O O Si Si Si O Si O O O Si Si O O O O O O O O Si O O O Si O Si O O O O O O Si O Si O Si O Si O Si O Si O O O O O O O Hf O O O O O O Hf Hf Hf O Hf O Hf O O Hf O O O O O O O O O O Hf O O Hf O O O O Hf O Hf Hf O O O O Hf O Hf O O Hf O O O Hf Hf O O Hf Hf Hf Hf O Hf Hf O O Hf Ac O O O Ge O O Ge Ge O O O O O Ac O Ac O Ac Ge O O", "tags": "1010001111111110011110001100010101011111001110111010111000000010011100001121121121221222111112221212112112221122111122222121122111112122222122211111111111111111111111", "positions_angstrom": [[5.765, 7.902, 11.744], [4.009, 0.845, 6.023], [0.804, 1.005, 13.212], [4.506, 9.771, 6.138], [3.148, 3.468, 6.49], [2.521, 4.906, 7.086], [3.393, 4.925, 10.068], [8.269, 3.054, 9.224], [2.608, 9.866, 14.194], [9.205, 5.574, 14.647], [9.102, 2.555, 13.277], [10.208, 9.134, 12.999], [2.074, 5.256, 10.989], [8.527, 7.199, 12.622], [4.939, 1.37, 12.531], [4.399, 2.02, 8.383], [7.486, 9.611, 6.329], [5.195, 2.583, 9.68], [5.685, 1.947, 13.772], [3.328, 1.548, 12.686], [7.696, 9.664, 12.215], [7.993, 0.663, 6.188], [10.472, 0.589, 6.572], [8.596, 8.468, 5.915], [6.252, 9.485, 11.589], [0.562, 6.406, 13.01], [9.773, 7.464, 6.471], [3.448, 8.718, 5.426], [9.188, 4.302, 8.6], [2.266, 0.35, 12.961], [3.411, 1.947, 7.085], [9.484, 5.997, 13.106], [0.634, 7.739, 5.581], [0.07, 2.281, 13.847], [2.069, 1.305, 7.743], [5.158, 10.201, 12.545], [2.677, 7.58, 12.264], [8.999, 8.672, 12.104], [1.989, 6.098, 12.391], [6.618, 3.174, 9.082], [2.666, 6.396, 6.378], [0.243, 10.16, 8.968], [9.192, 8.584, 10.466], [4.009, 3.494, 10.328], [2.943, 5.523, 13.604], [9.349, 5.873, 6.398], [6.049, 9.847, 10.04], [2.351, 8.594, 11.014], [1.16, 7.982, 10.144], [8.902, 1.745, 8.466], [5.499, 1.706, 11.019], [9.834, 4.478, 7.111], [4.5, 5.861, 10.792], [8.388, 3.588, 12.204], [8.482, 2.818, 10.785], [1.863, 9.152, 7.267], [10.144, 7.732, 8.047], [6.03, 9.548, 5.556], [9.42, 3.087, 6.306], [0.948, 4.583, 7.26], [9.185, 1.55, 6.866], [3.348, 5.159, 8.444], [4.896, 7.346, 10.478], [7.209, 9.273, 7.892], [2.166, 7.961, 6.152], [7.04, 4.139, 12.808], [10.375, 8.626, 9.385], [9.429, 4.814, 12.025], [1.078, 0.036, 7.628], [4.611, 9.432, 7.735], [5.838, 8.989, 8.69], [5.655, 7.423, 9.078], [1.036, 2.711, 18.36], [8.188, 9.483, 15.538], [1.428, 3.755, 24.361], [2.116, 9.136, 18.218], [6.087, 5.022, 17.33], [3.867, 0.246, 24.411], [9.932, 5.541, 16.513], [6.213, 6.764, 15.267], [1.463, 2.009, 22.405], [3.384, 7.959, 16.358], [1.427, 0.255, 24.358], [6.68, 7.25, 24.362], [7.913, 8.551, 19.955], [5.304, 3.75, 22.888], [0.056, 3.752, 22.886], [7.973, 5.498, 23.986], [4.326, 2.75, 18.357], [8.898, -0.156, 19.242], [0.154, 5.839, 18.542], [1.43, 5.272, 20.116], [8.382, 6.706, 17.403], [3.87, 3.748, 24.412], [5.304, 0.248, 22.889], [9.117, 0.251, 24.414], [4.597, 10.38, 18.673], [1.465, 9.0, 22.404], [5.241, 7.446, 20.737], [9.12, 3.75, 24.411], [0.021, 0.251, 20.643], [0.035, 7.112, 20.803], [9.436, 2.003, 22.596], [5.36, 10.011, 15.914], [8.336, 1.817, 19.725], [7.971, 8.998, 23.987], [9.441, 9.003, 22.598], [4.188, 1.998, 22.598], [5.939, 8.997, 19.75], [2.675, 1.19, 16.681], [6.714, 5.501, 22.402], [9.439, 5.501, 22.592], [1.298, 4.623, 16.101], [4.331, 1.587, 19.979], [2.621, 3.551, 20.402], [3.595, 10.042, 17.061], [7.97, 2.0, 23.989], [4.189, 8.997, 22.596], [6.716, 8.995, 22.405], [6.679, 3.752, 24.358], [1.429, 7.249, 24.355], [2.691, 3.116, 17.332], [1.465, 5.497, 22.399], [9.003, 6.873, 19.462], [5.792, 7.635, 18.138], [4.19, 5.498, 22.596], [0.053, 0.254, 22.888], [7.979, 5.161, 19.889], [5.585, 0.27, 20.822], [-0.048, 3.797, 20.775], [2.078, 7.13, 17.61], [1.122, 2.113, 20.223], [9.121, 7.248, 24.408], [7.175, -0.353, 18.149], [0.056, 7.249, 22.883], [5.308, 7.248, 22.889], [2.72, 5.497, 23.984], [2.719, 2.0, 23.987], [3.869, 7.247, 24.412], [7.804, 3.327, 20.734], [2.721, 8.997, 23.986], [6.713, 1.999, 22.406], [6.676, 0.249, 24.358], [1.302, 8.982, 20.107], [4.558, 8.153, 14.242], [9.028, 3.755, 16.904], [2.568, 0.658, 20.206], [2.169, 10.08, 11.523], [9.179, 2.054, 16.718], [10.35, 1.801, 15.39], [1.102, 3.514, 13.631], [6.626, 6.644, 16.94], [7.021, -0.109, 16.395], [9.716, 0.636, 17.584], [3.636, 3.634, 15.48], [3.699, 8.399, 10.163], [2.751, 5.229, 18.268], [0.565, 7.28, 16.315], [6.317, 3.763, 15.055], [10.195, 8.759, 18.917], [0.053, 9.538, 15.31], [5.757, 3.366, 20.645], [4.986, 5.37, 19.459], [2.262, 4.294, 14.666], [2.318, 7.171, 19.798], [7.488, 1.648, 16.218]]}, "run_times": ["melt and quench of 2 cells with the learned potential PET-MAD, 64 runs (166 atoms): 2,563 to 6,130 s each on 4 vCPUs (AMD EPYC, Intel Xeon).", "r²SCAN relaxation, 128 runs (166 atoms): 280 to 3,673 s each on 16 vCPUs (AMD EPYC, Intel Xeon).", "HSE06 single point, 4 runs (166 atoms): 729 to 1,142 s each on 16 vCPUs (AMD EPYC)."]}